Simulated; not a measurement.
{"property": "core-level binding energies and their shifts (XPS)", "surface": "bare Ru(0001)", "species": "What this step leaves on the surface.", "step": "Further dissociation, on bare Ru(0001): first MoCl₅ dissociates at its bond to Cl; then the fragment gives Cl to the face; and in this step the fragment gives Cl to the face", "equation": "MoCl₃* → MoCl₂* + Cl*", "notation": "A star marks what is bound to the surface.", "molecules": ["MoCl₅, molybdenum pentachloride"], "structure_from": "r²SCAN+rVV10 in our DFT code relaxed it, after a search with a learned potential. Nothing here shows that the step occurs, and the product may have lower forms.", "series": ["Core levels after a step on several surfaces: first MoCl₅ dissociates at its bond to Cl; then the fragment gives Cl to the face; and in this step the fragment gives Cl to the face, changing the surface", "Core levels after a step on bare Ru(0001): MoCl₅ loses one Cl after another, the first as it arrives from the gas, changing the number of ligands already lost"], "slab": "The slab was cut from the bulk crystal, with 4 atomic layers. The lowest 2 are held at the bulk's places. Here its cell has 64 Ru, Mo and 5 Cl in all, on 1.01 nm², which makes 0.99 of the added species per nm².", "definition": "A binding energy is the energy that takes one electron out of that atom's core shell, with the other electrons relaxed and the nuclei held, as in the main line of an X-ray photoelectron spectrum (XPS). It counts from the Fermi level. For a shift from a gas, the clean face's work function is added. A shift is this line less the other, so that a positive one is a higher binding energy. Its initial-state part is the change in the depth of the shell's Kohn–Sham level without a hole, and its final-state part is the rest, which is negative where the hole is better screened. Satellites, multiplets and vibrations are left out.", "method": "Plane-wave PAW DFT in VASP 6.6.1, in r²SCAN, RPBE and PBEsol, all on that one structure, with a cutoff of 450 eV, real-space projectors, Gaussian smearing of 0.15 eV, a shifted 3×3 mesh, and the Coulomb kernel cut off across the vacuum. The PAW files are Ru, Mo_sv and Cl_GW. Each energy is the difference of two self-consistent total energies, with and without the hole (ΔSCF). The hole is spherical and has no spin, and the rest of the core is frozen. The runs have no spin. The electron goes to the Fermi level. Our own classical correction, for a charge and its mirror image with the calculated dipole, takes out the repulsion of the hole's periodic images. Charges are Bader's, from critic2, and count the hole's own. They're only a rough guide to a shift, since a hole makes its atom's basin swell, and the border between two atoms of one element moves easily. So a species' gain of Bader electrons overstates what the hole draws from the slab, most of all where its atom is bonded to the surface. A bond here is a distance within about 0.4 Å of the sum of two covalent radii.", "scale": "The calculation gives only differences, so each functional is made to match one measured line of each element, which no shift depends on: Mo 3d5/2 at 227.9 eV from the Fermi level in molybdenum (as given by the X-Ray Data Booklet); Cl 2p3/2 at 207.39 eV in HCl gas (as given by Beach, 1985); Ru 3d5/2 at 280 eV from the Fermi level in ruthenium (as given by the X-Ray Data Booklet).", "known_errors": "Our lab check was on faces of metals, clean and with atoms or small molecules. r²SCAN missed 19 measured shifts of the substrate's own top atoms by 0.07 eV on average, or 20% of their mean size (RPBE by 0.06 eV and PBEsol by 0.06 eV), and by 0.1 at most, and had the right sign in 15 of the 15 of 0.2 eV or more. It missed 34 binding energies by 0.20 eV on average, or 0.05% (RPBE by 0.26 eV and PBEsol by 0.27 eV), and by 0.7 at most. In a change of those from one species or surface to another it missed by 0.29 eV, or 23% of the changes' mean size. That met our own marks. It had no case like this one, with such a species on this sort of substrate, so these values' errors may be larger. A transition metal's own line in a compound is less sure: r²SCAN missed 6 measured shifts of Ti, Cr, Fe and Co between gases by 0.45 eV on average, or 18% (HSE06 by 0.30 eV). The scale of Mo is set in a metallic crystal, and carries over to other materials less well. On such scales r²SCAN's binding energies of gases were off from measurements by -0.1 to +0.1 eV for Sn, -1.2 to -0.3 eV for Ti, -1.1 to -0.3 eV for Cr, +0.3 to +0.4 eV for Fe and +0.2 to +0.9 eV for Co (at most 0.3%), and no other element was tested. A distance between such a line and another element's has that error too, and shifts between like compounds should be surer. On the molecules by which we chose the PAW files, r²SCAN's shifts differed on average from those of all-electron PySCF, whose whole core relaxes, by 0.17 eV for Mo (3%; 4 molecules; 0.04 eV in the final-state part alone), 0.09 eV for Cl (3%; 7 molecules; 0.03 eV in the final-state part alone) and 0.34 eV for Ru (5%; 3 molecules; 0.07 eV in the final-state part alone). In tests on Al, Cu or Ru, a line moved by 0.02 eV on average and 0.07 at most with the holes twice as far apart, at the same coverage (6 holes, in PBEsol); by 0.01 eV on average and 0.02 at most with a finer k-mesh (6 holes, in PBEsol); by 0.04 eV on average and 0.14 at most with a cutoff of 600 eV and exact projectors (6 holes, in r²SCAN). At the top of a tall species the holes' distance moved one by 0.11 eV. No thicker slab of a metal was tested. No shift of a surface species from a free molecule was checked against measurements, and such a one also has the error of the face's vacuum level. The lines are for this coverage, and include the field of the species in the other cells. In three PBEsol tests outside metals, a quarter of the coverage moved a line by 0.14 to 0.37 eV, or 14 to 27% of the species' change to the vacuum level. A line also depends on its structure: bonds 0.02 Å shorter moved one molecule's Hf 4f by 0.22 eV.", "substrate": {"about": "Its own lines are of a hole in a supercell of 96 atoms of the bulk crystal, at the slab's calculated lattice. The scales' crystals have lattices of their own, so even a pure metal's line can differ a little from the one that sets its scale.", "binding_energy_eV": {"Ru 3d5/2": {"r²SCAN": 279.99, "RPBE": 280.0, "PBEsol": 279.99}}, "clean_face's_work_function_eV": {"r²SCAN": 5.05, "RPBE": 4.87, "PBEsol": 5.17}, "work_function_with_the_species_in_r²SCAN_eV": 4.78}, "lines": [{"line": "Mo 3d5/2", "atom": "Mo1", "which_is": "Mo in Cl2Mo, bonded to 2 Cl, and to 4 Ru of the surface", "atoms_like_it_with_itself": 1, "bond_lengths_ang": {"Cl": [2.35, 2.36], "surface Ru": [2.26, 2.32, 2.91, 3.01]}, "height_over_the_clean_face's_outermost_heavy_atom_ang": 1.8, "binding_energy_eV": {"r²SCAN": 228.1, "RPBE": 228.03, "PBEsol": 228.03}, "shifts": [{"from": "free Mo(CO)6's Mo bonded to 6 C", "eV": {"r²SCAN": -1.7, "RPBE": -1.81, "PBEsol": -1.58}, "initial-state_part_in_r²SCAN_eV": 1.45, "final-state_part_in_r²SCAN_eV": -3.15}], "in_r²SCAN": {"bader_charge_without_and_with_the_hole_e": [1.02, 0.63], "species'_gain_of_bader_electrons_with_the_hole": 1.3, "correction_for_the_hole's_images_already_included_eV": 0.0}}, {"line": "Cl 2p3/2", "atom": "Cl2", "which_is": "Cl, bonded to 3 Ru of the surface", "atoms_like_it_with_itself": 3, "bond_lengths_ang": {"surface Ru": [2.44, 2.49, 2.5]}, "height_over_the_clean_face's_outermost_heavy_atom_ang": 1.9, "binding_energy_eV": {"r²SCAN": 198.82, "RPBE": 198.9, "PBEsol": 198.96}, "shifts": [{"from": "free HCl's Cl bonded to H", "eV": {"r²SCAN": -3.52, "RPBE": -3.63, "PBEsol": -3.25}, "initial-state_part_in_r²SCAN_eV": 0.98, "final-state_part_in_r²SCAN_eV": -4.5}], "in_r²SCAN": {"bader_charge_without_and_with_the_hole_e": [-0.46, -0.02], "species'_gain_of_bader_electrons_with_the_hole": 0.65, "correction_for_the_hole's_images_already_included_eV": -0.01}}, {"line": "Cl 2p3/2", "atom": "Cl3", "which_is": "Cl in Cl2Mo, bonded to Mo, and to Ru of the surface", "atoms_like_it_with_itself": 2, "bond_lengths_ang": {"Mo": [2.36], "surface Ru": [2.55]}, "height_over_the_clean_face's_outermost_heavy_atom_ang": 2.6, "binding_energy_eV": {"r²SCAN": 198.7, "RPBE": 198.74, "PBEsol": 198.78}, "shifts": [{"from": "free HCl's Cl bonded to H", "eV": {"r²SCAN": -3.64, "RPBE": -3.78, "PBEsol": -3.43}, "initial-state_part_in_r²SCAN_eV": 0.57, "final-state_part_in_r²SCAN_eV": -4.21}], "in_r²SCAN": {"bader_charge_without_and_with_the_hole_e": [-0.55, -0.03], "species'_gain_of_bader_electrons_with_the_hole": 0.76, "range_of_the_like_atoms'_initial-state_shifts_from_this_one_eV": [0.0, 0.11], "correction_for_the_hole's_images_already_included_eV": -0.01}}, {"line": "Ru 3d5/2", "atom": "Ru4", "which_is": "surface Ru bonded to 9 Ru, and to Cl and Mo of the species", "atoms_like_it_with_itself": 2, "bond_lengths_ang": {"Ru": "2.59 to 2.83", "species Cl": [2.5], "species Mo": [2.91]}, "height_over_the_clean_face's_outermost_heavy_atom_ang": 0.1, "binding_energy_eV": {"r²SCAN": 279.68, "RPBE": 279.7, "PBEsol": 279.72}, "shifts": [{"from": "the substrate's own line", "eV": {"r²SCAN": -0.32, "RPBE": -0.3, "PBEsol": -0.27}, "initial-state_part_in_r²SCAN_eV": -0.25, "final-state_part_in_r²SCAN_eV": -0.07}], "in_r²SCAN": {"bader_charge_without_and_with_the_hole_e": [0.08, -0.2], "range_of_the_like_atoms'_initial-state_shifts_from_this_one_eV": [0.0, 0.05], "correction_for_the_hole's_images_already_included_eV": 0.0}}, {"line": "Ru 3d5/2", "atom": "Ru5", "which_is": "surface Ru bonded to 9 Ru, and to Cl of the species", "atoms_like_it_with_itself": 9, "bond_lengths_ang": {"Ru": "2.56 to 2.74", "species Cl": [2.45]}, "height_over_the_clean_face's_outermost_heavy_atom_ang": 0.0, "binding_energy_eV": {"r²SCAN": 279.73, "RPBE": 279.75, "PBEsol": 279.77}, "shifts": [{"from": "the substrate's own line", "eV": {"r²SCAN": -0.27, "RPBE": -0.25, "PBEsol": -0.23}, "initial-state_part_in_r²SCAN_eV": -0.22, "final-state_part_in_r²SCAN_eV": -0.05}], "in_r²SCAN": {"bader_charge_without_and_with_the_hole_e": [0.11, -0.18], "range_of_the_like_atoms'_initial-state_shifts_from_this_one_eV": [-0.06, 0.04], "correction_for_the_hole's_images_already_included_eV": 0.0}}, {"line": "Ru 3d5/2", "atom": "Ru6", "which_is": "surface Ru bonded to 9 Ru, and to Mo of the species", "atoms_like_it_with_itself": 2, "bond_lengths_ang": {"Ru": "2.60 to 2.91", "species Mo": [2.26]}, "height_over_the_clean_face's_outermost_heavy_atom_ang": 0.1, "binding_energy_eV": {"r²SCAN": 279.89, "RPBE": 279.89, "PBEsol": 279.88}, "shifts": [{"from": "the substrate's own line", "eV": {"r²SCAN": -0.1, "RPBE": -0.1, "PBEsol": -0.11}, "initial-state_part_in_r²SCAN_eV": -0.21, "final-state_part_in_r²SCAN_eV": 0.11}], "in_r²SCAN": {"bader_charge_without_and_with_the_hole_e": [-0.11, -0.41], "range_of_the_like_atoms'_initial-state_shifts_from_this_one_eV": [0.0, 0.07], "correction_for_the_hole's_images_already_included_eV": 0.0}}], "agreement_of_the_functionals": {"shifts_whose_sign_they_agree_on": 6, "shifts_whose_sign_they_disagree_on": 0, "their_mean_span": "0.18 eV, or 11% of the shifts' mean size"}, "clean_face's_top_atoms'_binding_energies_in_r²SCAN_eV": ["Ru bonded to 9 Ru, 0.0 Å deep: 279.65", "Ru bonded to 12 Ru, 2.0 Å deep: 280.16"], "structure": {"about": "In Å, with z along the outward normal. The atoms with lines are numbered, and the rest of the species and the slab's nearest atoms follow.", "cell_ang": [[10.788, 0.0, 0.0], [-5.394, 9.343, 0.0], [0.0, 0.0, 19.0]], "atoms": ["Mo1 0.00 0.00 0.00", "Cl2 2.81 3.85 0.09", "Cl3 -0.09 -2.24 0.75", "Ru4 0.05 2.32 -1.76", "Ru5 -5.33 2.25 -1.86", "Ru6 -1.39 -0.11 -1.77", "Cl -4.04 1.53 0.10", "Cl -0.12 2.23 0.73", "Cl 2.79 -4.01 0.10", "Ru 1.52 -0.10 -1.75", "Ru 4.08 4.61 -1.85", "Ru 4.09 -4.72 -1.85", "Ru 2.77 2.28 -1.84", "Ru 1.43 -4.71 -1.85", "Ru 1.42 4.62 -1.84", "Ru -3.99 -0.06 -1.82", "Ru 2.77 -2.40 -1.82", "Ru -2.68 2.26 -1.87", "Ru 0.03 -2.42 -1.79", "Ru -5.35 0.71 -3.90", "Ru -4.00 3.07 -3.90", "Ru -6.69 3.06 -3.89", "Ru -1.28 3.05 -3.87", "Ru -1.29 -1.61 -3.90", "Ru 1.40 3.04 -3.88", "Ru -2.68 -2.38 -1.85", "Ru -2.65 0.72 -3.94", "Ru 0.05 0.72 -3.90", "Ru -6.72 -0.08 -1.85"]}, "run_times": ["the ground state of a slab in VASP, in PBEsol and then RPBE and then r²SCAN (70 atoms): 971 s on 16 vCPUs (Intel Xeon).", "a core hole of a slab in VASP, in PBEsol and then RPBE and then r²SCAN, 6 runs (70 atoms): 1,395 to 1,880 s each on 16 vCPUs (AMD EPYC)."]}